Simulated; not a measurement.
{"material": "amorphous Si₅₇Zr₂₂Mg₂₁ oxynitride with 5% N", "family": "silicate glasses and oxynitrides", "design": {"base": "Si", "second": "Mg", "second_percent": 21, "third": "Zr", "third_percent": 22, "fourth": null, "fourth_percent": 0, "nitrogen": 5}, "nominal_atomic_percent": {"Mg": 7.65, "N": 3.18, "O": 60.41, "Si": 20.75, "Zr": 8.01}, "method": "One cell of this glass, which learned potentials quenched from the melt and DFT then relaxed. One cell's values scatter about the glass's. Springs kept the hot anions from pairing. So fast a quench leaves more disorder than a real glass has, and the composition may really crystallise or unmix. VASP then calculated the cells in r²SCAN+rVV10 at one k-point, without spin. A cell counts as relaxed if no force is over 0.15 eV/Å. A learned potential proposes how the ions follow a strain or a field, and directions in which it slides are pinned. That can leave one cell's modulus a fifth too high. The moduli are Voigt's averages, an upper bound. Neighbours are counted within 1.32 times the cation's usual distance to its three nearest anions, and their means are over the cations. The mean bond length averages each kind of bond's median. The formation energy is from the elements' crystals and molecules, whose runs had their own cutoff and k-meshes, with no correction. The electrons' responses are plain r²SCAN's. The spectrum is of independent electrons on a finer mesh, with the empty bands raised by HSE06's shift. Tauc's line is fitted where α is 30,000 to 200,000 per cm, and no gap is given where it ends well below the cells' lowest transitions. The index is at 633 nm, from ε∞ in a finite field, with that spectrum's dispersion.", "check_against_measurements": {"summary": "Against measurements on dense films and bulk glasses of oxides and oxynitrides, this method's mean error, and its root-mean-square error in a change, were: density 1% low and 5% (45 cases); Young's modulus 18% low and 21% (29 cases); index 1% high and 3% (34 cases); dielectric constant κ 3% low and 37% (76 cases); Tauc gap 13% low and 23% (31 cases, and 1 with no value). Over amorphous materials of all sorts, they were 1% high and 2% for 50 bond lengths, and 1% high and 13% for 53 coordination numbers. No formation energy or thermal conductivity was compared.", "properties": {"density": {"bar": "met", "least_change_taken_as_resolved": "12%"}, "Young's modulus": {"bar": "missed, with an error in a change of 21% (23% among films), against a bar of 11% and 64% for predicting no change", "least_change_taken_as_resolved": "26%"}, "refractive index": {"bar": "missed, with an error in a change of 4.1% among films, against a bar of 3.5% and 19% for predicting no change", "least_change_taken_as_resolved": "7%"}, "dielectric constant κ": {"bar": "missed, with an error in a change of 37% (45% among films), against a bar of 15% and 90% for predicting no change", "least_change_taken_as_resolved": "57%"}, "Tauc gap": {"bar": "missed, with an error in a change of 23%, against a bar of 9% and 39% for predicting no change", "least_change_taken_as_resolved": "26%"}, "mean bond length": {"bar": "missed, with an error in a change of 2.7% among films, against a bar of 2% and 22% for predicting no change", "least_change_taken_as_resolved": "4%"}, "mean coordination number": {"bar": "missed, with an error in a change of 13% (15% among films), against a bar of 10% and 69% for predicting no change", "least_change_taken_as_resolved": "17%"}}}, "atoms_in_the_cell": {"Mg": 8, "N": 4, "O": 60, "Si": 21, "Zr": 8}, "density_g_per_cm3": 3.352, "youngs_modulus_gpa": 87.011, "mean_coordination": 4.595, "mean_bond_length_angstrom": 1.852, "formation_energy_ev_per_atom": -2.978, "static_dielectric_constant": 9.376, "refractive_index": 1.744, "tauc_gap_ev": 5.375, "bulk_modulus_gpa": 68.668, "shear_modulus_gpa": 33.756, "electronic_dielectric_constant": 2.979, "hse06_gap_between_levels_at_gamma_ev": 4.743, "failures": [], "structure_from_the_learned_potential": {"cubic_cell_side_angstrom": 10.818, "positions_angstrom": {"Mg": [[7.037, 4.77, 7.525], [2.278, 5.349, 1.12], [8.164, 3.218, 1.335], [4.543, 3.903, 2.221], [5.559, 1.252, 7.47], [6.057, 6.571, 4.792], [6.083, 8.725, 2.537], [3.202, 1.693, 10.49]], "N": [[9.865, 1.67, 9.067], [3.035, 4.449, 8.085], [9.963, 8.251, 0.889], [6.404, 4.508, 1.276]], "O": [[5.23, 3.349, 6.85], [4.781, 8.063, 3.934], [3.23, 10.723, 0.785], [2.874, 0.492, 6.248], [7.619, 6.504, 8.347], [0.825, 3.749, 9.713], [10.131, 2.909, 0.915], [9.084, 0.095, 0.558], [7.456, 1.706, 2.394], [8.976, 9.571, 7.601], [7.442, 9.263, 1.284], [3.212, 0.544, 3.442], [5.466, 10.749, 2.191], [3.43, 5.996, 2.65], [9.233, 8.433, 5.039], [7.945, 2.846, 5.295], [0.558, 6.364, 0.517], [7.502, 5.409, 5.648], [4.085, 8.968, 9.843], [4.363, 2.095, 8.923], [1.575, 10.173, 8.358], [8.672, 0.316, 5.198], [6.57, 8.635, 9.119], [10.001, 4.46, 5.025], [6.828, 6.809, 2.949], [5.766, 0.131, 10.102], [2.17, 7.418, 8.282], [7.54, 1.382, 7.909], [7.58, 2.237, 10.515], [2.092, 8.138, 3.626], [10.005, 6.433, 6.682], [8.338, 3.84, 8.467], [5.381, 3.192, 4.086], [0.708, 8.715, 6.442], [0.533, 3.992, 7.143], [1.854, 1.944, 8.325], [5.59, 0.664, 5.547], [1.781, 8.636, 0.167], [10.488, 6.677, 3.132], [10.802, 8.207, 9.105], [6.971, 9.749, 4.065], [4.128, 2.122, 1.433], [4.502, 5.383, 5.418], [3.005, 3.125, 5.148], [9.442, 9.832, 2.963], [0.619, 1.696, 3.138], [3.678, 8.249, 6.187], [0.449, 0.955, 6.349], [1.229, 1.688, 0.346], [5.085, 6.604, 7.98], [6.645, 8.069, 6.108], [5.113, 10.169, 7.675], [5.66, 4.331, 9.217], [1.401, 5.996, 5.617], [3.952, 8.355, 1.627], [8.11, 4.452, 3.213], [1.674, 3.793, 1.998], [5.876, 6.552, 10.488], [8.759, 5.831, 1.246], [3.936, 4.676, 0.323]], "Si": [[0.753, 2.54, 1.779], [0.069, 5.176, 6.175], [1.724, 0.624, 7.358], [7.401, 5.552, 2.162], [0.003, 2.404, 10.239], [1.604, 3.603, 8.283], [4.502, 3.761, 5.337], [10.082, 6.694, 1.6], [4.442, 3.596, 8.371], [8.395, 4.324, 4.821], [6.246, 7.063, 9.004], [8.273, 2.386, 9.046], [5.467, 4.993, 10.761], [5.372, 9.713, 9.187], [4.038, 0.646, 2.061], [0.394, 7.923, 10.636], [3.493, 7.544, 3.041], [1.148, 8.613, 7.984], [9.047, 9.551, 1.392], [3.269, 9.143, 0.39], [8.57, 9.738, 4.325]], "Zr": [[3.363, 6.487, 6.992], [9.327, 0.584, 7.204], [7.064, 0.497, 0.77], [8.488, 7.765, 6.954], [1.995, 1.5, 4.656], [6.893, 1.489, 4.3], [5.192, 9.412, 5.698], [0.512, 7.653, 4.729]]}}, "structure_relaxed_by_dft": {"cubic_cell_side_angstrom": 10.782, "positions_angstrom": {"Mg": [[7.038, 4.769, 7.52], [2.246, 5.285, 1.083], [8.152, 3.218, 1.346], [4.465, 3.917, 2.234], [5.529, 1.268, 7.437], [6.082, 6.575, 4.8], [6.051, 8.675, 2.511], [3.225, 1.701, 10.472]], "N": [[9.838, 1.687, 9.038], [3.036, 4.453, 8.041], [9.893, 8.172, 0.842], [6.352, 4.484, 1.294]], "O": [[5.231, 3.359, 6.826], [4.764, 8.009, 3.919], [3.199, 10.669, 0.809], [2.891, 0.538, 6.246], [7.596, 6.498, 8.339], [0.844, 3.765, 9.712], [10.112, 2.906, 0.931], [9.056, 0.086, 0.533], [7.452, 1.692, 2.383], [8.949, 9.626, 7.553], [7.396, 9.224, 1.254], [3.212, 0.523, 3.464], [5.453, 10.693, 2.194], [3.451, 5.912, 2.621], [9.181, 8.384, 5.03], [7.968, 2.812, 5.329], [0.553, 6.306, 0.484], [7.484, 5.383, 5.645], [4.055, 8.932, 9.801], [4.36, 2.105, 8.897], [1.575, 10.132, 8.326], [8.658, 0.314, 5.117], [6.56, 8.638, 9.117], [9.986, 4.449, 5.002], [6.843, 6.793, 2.955], [5.693, 0.159, 10.09], [2.132, 7.375, 8.257], [7.492, 1.42, 7.903], [7.549, 2.253, 10.496], [2.078, 8.058, 3.577], [9.973, 6.414, 6.68], [8.359, 3.861, 8.453], [5.398, 3.197, 4.082], [0.693, 8.694, 6.392], [0.53, 3.973, 7.133], [1.851, 1.948, 8.332], [5.587, 0.67, 5.52], [1.738, 8.605, 0.139], [10.431, 6.612, 3.105], [10.717, 8.169, 9.032], [6.932, 9.686, 4.042], [4.128, 2.108, 1.456], [4.516, 5.403, 5.398], [3.014, 3.155, 5.125], [9.411, 9.734, 2.925], [0.593, 1.646, 3.144], [3.631, 8.26, 6.159], [0.457, 0.977, 6.336], [1.243, 1.677, 0.353], [5.054, 6.622, 7.971], [6.628, 8.066, 6.126], [5.096, 10.147, 7.643], [5.673, 4.336, 9.183], [1.404, 5.976, 5.593], [3.927, 8.278, 1.6], [8.068, 4.41, 3.22], [1.714, 3.736, 2.036], [5.844, 6.544, 10.48], [8.72, 5.736, 1.221], [3.9, 4.628, 0.277]], "Si": [[0.757, 2.503, 1.794], [0.075, 5.162, 6.169], [1.728, 0.639, 7.352], [7.362, 5.515, 2.164], [0.016, 2.404, 10.208], [1.611, 3.608, 8.273], [4.512, 3.779, 5.323], [10.033, 6.626, 1.566], [4.44, 3.609, 8.347], [8.377, 4.298, 4.824], [6.224, 7.062, 8.996], [8.258, 2.406, 9.035], [5.442, 4.975, 10.734], [5.34, 9.698, 9.16], [4.024, 0.628, 2.073], [0.367, 7.865, 10.56], [3.492, 7.465, 3.018], [1.127, 8.586, 7.937], [9.006, 9.49, 1.349], [3.231, 9.094, 0.383], [8.532, 9.679, 4.285]], "Zr": [[3.347, 6.491, 6.95], [9.265, 0.675, 7.112], [7.039, 0.5, 0.762], [8.479, 7.787, 6.976], [1.994, 1.526, 4.65], [6.878, 1.504, 4.277], [5.172, 9.397, 5.659], [0.492, 7.615, 4.686]]}}, "run_times": ["melt and quench on the learned potential PET-MAD-S 1.6 (with VASP's single points, to correct its pressure), 6 runs (97 to 104 atoms): 5,124 to 6,681 s each on 4 vCPUs (AMD EPYC, Intel Xeon).", "r²SCAN+rVV10 relaxation in VASP, 6 runs (97 to 104 atoms): 187 to 1,263 s each on 16 vCPUs (AMD EPYC, Intel Xeon).", "r²SCAN response to a field in VASP, 4 runs (97 to 101 atoms): 1,317 to 1,796 s each on 16 vCPUs (AMD EPYC).", "r²SCAN+rVV10 force constants in VASP, 4 runs (97 to 101 atoms): 469 to 1,037 s each on 16 vCPUs (AMD EPYC, Intel Xeon).", "r²SCAN+rVV10 elastic constants in VASP, 6 runs (97 to 104 atoms): 626 to 1,644 s each on 16 vCPUs (AMD EPYC, Intel Xeon).", "HSE06 levels in VASP, 4 runs (97 to 101 atoms): 158 to 288 s each on 16 vCPUs (AMD EPYC).", "r²SCAN optical spectrum in VASP, 4 runs (97 to 101 atoms): 516 to 849 s each on 16 vCPUs (AMD EPYC, Intel Xeon)."]}